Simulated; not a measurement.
{"formula": "RbVF3", "space_group": "Pm-3m", "property": "relaxed structure and formation energy", "method": {"name": "r²SCAN+U (U = 1 eV on V)", "program": "dft", "known_error": "On oxides and halides with a U in our tests, it missed measured formation enthalpies by 0.03 eV per atom and volumes by 1% on average. Its competing phases and elements may have used one too. Put on one zero, their energies agreed within 0.13 meV per atom in nine of ten, but about one magnetic run in fifty ended in another state."}, "notes": ["A learned potential took the relaxation's first steps, and DFT finished it. No distortion of lower symmetry was looked for, except any that an order of spins or orbitals brings, so the crystal may be unstable against one.", "The hull is built from a list of measured and predicted phases of these elements, in the same method. Most of those were relaxed by a learned potential and then loosely by DFT, which in a few left the potential's cell as it was.", "The energies of the metals with a U, and of O₂, F₂ and Cl₂, each have a shift that is fitted to measured formation enthalpies.", "In our tests on fluorides of Cr and Co, the method favoured the metal's higher valence by about 0.2 eV per metal atom, which bears on the energy above the hull.", "The formation energy is relative to bcc Rb, V's fitted energy and F₂'s fitted energy.", "Its gap is called direct or indirect in the zone of the magnetic cell, which is twice as large as the crystal's primitive cell and folds its bands.", "In our tests on five chlorides and bromides, the gap in r²SCAN with a U was up to 1.5 eV too narrow. We have tested no fluoride, whose gap may be several eV too narrow.", "r²SCAN+U can choose the wrong magnetic order, or give one to a crystal that really has none."], "values": {"formation_energy_eV_per_atom": -3.074, "energy_above_hull_meV_per_atom": 0, "band_gap_eV": 3.27, "gap_is_direct": false, "least_direct_gap_eV": 3.43, "density_g_per_cm3": 4.37, "volume_Å3_per_atom": 14.69, "magnetic_order": "antiferromagnetic", "kind_of_order_is_decided_in_this_method": true, "net_moment_μB_per_formula_unit": 0.0, "dimensions_of_bonding": 3, "is_polar": false, "nearest_neighbours_Å": {"V–F": 2.09, "Rb–F": 2.96}, "neighbours": {"Rb": "12 F at 2.96 Å [RbF₁₂ cuboctahedron]", "V": "6 F at 2.09 Å [VF₆ octahedron]", "F": "2 V at 2.09 Å (180° apart) and 4 Rb at 2.96 Å"}, "shortest_distances_of_other_pairs_Å": {"Rb–V": 3.63}, "lowest_mixture_of_other_formulas": [{"formula": "Rb4V3F10", "space_group": "I4/mmm", "share_of_atoms": 0.85, "formation_energy_eV_per_atom": -3.058, "structure_is_from": "Alexandria"}, {"formula": "VF2", "space_group": "P4_2/mnm", "share_of_atoms": 0.15, "formation_energy_eV_per_atom": -2.998, "structure_is_from": "the Materials Project"}], "energy_above_that_mixture_meV_per_atom": -25}, "measured": ["Measured at an unlisted temperature: a = 4.182 Å (Williamson and Boo, Inorganic Chemistry 16, 646, 1977; COD 4344528). The relaxed volume is 0.4% larger.", "Measured: volume 14.63 Å³/atom (diffraction)."], "structure": {"cell": {"a": 4.188}, "sites": [["Rb", "1a", 0, 0, 0], ["V", "1b", 0.5, 0.5, 0.5], ["F", "3c", 0, 0.5, 0.5]], "relaxed_in": "r²SCAN+U (U = 1 eV on V)", "before_relaxation": {"source": "a measured one from the Crystallography Open Database", "space_group": "Pm-3m", "cell": {"a": 4.182}, "sites": [["Rb", "1a", 0, 0, 0], ["V", "1b", 0.5, 0.5, 0.5], ["F", "3c", 0, 0.5, 0.5]]}}, "notes_on_the_results": {"notes": ["Through its 6 F, V shares corners with 6 V (V–F–V 180°). That count leaves out Rb.", "Learned potentials relaxed some other structures of this formula and put them higher, and DFT didn't calculate them. The nearest are in space groups P2_13 and Pnna, and are estimated to lie about 130 and 140 meV per atom higher.", "The relaxed crystal is itself among the listed phases, one from the Materials Project, and the Materials Project or the COD lists a sample in its space group.", "Occupations of the d shells' natural orbitals, out of 1 for each spin, with U = 1 eV on V: V, majority 1.00 × 3, 0.11 × 2 and minority 0.09 × 2, 0.04 × 3."]}, "run_times": {"relaxation_and_ground_state": ["r²SCAN+U single point, 7 runs (spin-polarised): from 3 s (5 atoms, 128 k-points) to 11 s (5 atoms, 500 k-points) on 4 vCPUs, summing to 51 s.", "r²SCAN+U relaxation (5 atoms, 128 k-points, spin-polarised, 4 steps): 5 s on 4 vCPUs (Intel Xeon 6975P-C).", "r²SCAN+U single point (5 atoms, 128 k-points, light settings): 3 s on 4 vCPUs (AMD EPYC).", "r²SCAN+U single point with band energies, 2 runs (10 atoms, 7×7×7 k-mesh, spin-polarised): 11 s (bands at 12 k-points) and 19 s (bands at 33 k-points) on 4 vCPUs (Intel Xeon).", "Together these used 5.9 vCPU-minutes."]}}